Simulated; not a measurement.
{"formula": "Nb2CAs", "space_group": "P6_3/mmc", "property": "the optical frequencies, with the atoms that move in each", "method": {"name": "lattice dynamics at Γ, starting from the crystal as relaxed in SCAN", "program": "VASP 6.6.1", "run_in": "SCAN", "as_run": ["VASP calculated the vibrations at Γ from displacements in SCAN, for the relaxed crystal."], "in_general": "The harmonic frequencies at the zone centre of the primitive cell are calculated in the ground state's own method and magnetic order, for a metal or an insulator. They leave out the longitudinal shift, anharmonicity and the rest of the zone, so they can't show that a crystal is stable. Against 15 or more crystals' measurements, r²SCAN's and HSE06's highest frequency was typically 2 or 3% off, more if soft. Our DFT code gives the force constants, or VASP the forces on displaced atoms, from which our own scripts take them. The scripts impose the crystal's symmetry and the acoustic sum rule, and find the modes."}, "notes": ["VASP calculated the vibrations at Γ from displacements in SCAN, for the relaxed crystal."], "values": {"lowest_optical_vibration_at_Γ_in_cm⁻¹": 113, "highest_vibration_at_Γ_without_the_longitudinal_shift_in_cm⁻¹": 605}, "structure": {"cell": {"a": 3.327, "c": 11.898}, "sites": [["Nb", "4f", "1/3", "2/3", 0.5944], ["C", "2a", 0, 0, 0], ["As", "2c", "1/3", "2/3", 0.25]], "relaxed_in": "SCAN", "starting_structure": "a calculated one from the Materials Project"}, "notes_on_the_results": {"notes": ["Optical vibrations at Γ in cm⁻¹, each with the element that has the largest share of its kinetic energy: 113 (×2, 94% Nb), 133 (×2, 66% As), 153 (97% Nb), 192 (60% As), 196 (×2, 100% Nb), 203 (×2, 72% As), 235 (×2, 66% Nb), 253 (71% As), 273 (100% Nb), 282 (60% Nb), 533 (96% C), 535 (97% C), 596 (×2, 94% C), 605 (×2, 94% C).", "Each element's frequency in cm⁻¹, if one of its atoms moved in every primitive cell, all in step, with the other atoms held, as a root mean square over sites and directions: Nb 201, C 565 and As 194. That leaves out the forces between an atom and its own copies, the nearest 3.3 Å away, so an atom that moved alone could be far faster. The root mean square of all the frequencies at Γ, with the three acoustic ones as zero, is 330 cm⁻¹."]}, "run_times": {"this_calculation": ["VASP, SCAN forces in one displaced cell for Γ phonons, 8 runs (8 atoms, 1,125 k-points): 3.7 to 44 min each on 16 vCPUs, summing to 1.8 h."]}}